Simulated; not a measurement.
{"formula": "Li5AlO4", "space_group": "Pbca", "property": "point defect", "of": {"defect": "O vacancy", "site": ["O", "8c", 0.2321, 0.243, 0.7519]}, "method": {"name": "HSE06 supercell at one k-point, with the atoms held where r²SCAN left them after a search in PBEsol, and corrected for its size", "program": "VASP 6.6.1, with our DFT code for the band gap and the permittivities, and pydefect 0.10.1 for the correction", "known_error": "Seven anion vacancies' levels were 0.5 eV from measured ones on average."}, "notes": ["The remaining notes are on the crystal's structure and ground state.", "The gap in r²SCAN is typically 20 to 30% too narrow, by our tests."], "caution": "Some of these results are doubtful; see the notes after them.", "structure": {"cell": {"a": 8.909, "b": 9.066, "c": 9.032}, "sites": [["Li", "8c", 0.0992, 0.1445, 0.1269], ["Li", "8c", 0.1026, 0.6589, 0.8816], ["Li", "8c", 0.1315, 0.621, 0.1466], ["Li", "8c", 0.1384, 0.1018, 0.3856], ["Li", "8c", 0.1669, 0.6196, 0.6058], ["Al", "8c", 0.1162, 0.123, 0.8559], ["O", "8c", 0.0005, 0.2425, 0.9632], ["O", "8c", 0.0061, 0.5104, 0.7474], ["O", "8c", 0.2321, 0.243, 0.7519], ["O", "8c", 0.2387, 0.038, 0.9855]], "relaxed_in": "r²SCAN", "starting_structure": "a calculated one from the Materials Project"}, "values": {"host_band_gap_eV": 6.63, "stable_charges": [2, 1, 0], "further_charges_may_be_stable": true, "transition_levels": [{"charges": "+2/+1", "above_valence_band_eV": 2.61, "below_conduction_band_eV": 4.01}, {"charges": "+1/0", "above_valence_band_eV": 3.61, "below_conduction_band_eV": 3.02}]}, "ground_state": {"method": "r²SCAN", "program": "our DFT code", "energy_above_hull_meV_per_atom": 0, "magnetic_order": "none"}, "notes_on_the_results": {"notes": ["Charges from +2 to 0 were calculated, in a supercell of 80 atoms whose images lie 8.9 Å apart. There, at one mean-value k-point, away from Γ, VASP relaxed eight defect structures with PBEsol, and then, with r²SCAN, the best at each charge that the defect held. A relaxation stops, often at its first step in the second functional, once it is predicted to gain under 4 meV more in the first or 8 meV in the second, and that gain is counted. One that runs out of steps may have up to 50 meV left. The size correction (after Kumagai and Oba) uses a static permittivity of 6.5 to 7.0 by axis. Of three sites it is on the one that is lowest at a charge of +2, by 0.11 and 0.41 eV in PBEsol. Its other charges were started only there, and on another site its levels may differ. Of the four sites that O has, only three were calculated.", "VASP then ran HSE06 on three of the defect's structures and on the perfect cell, with the atoms held. Those are the states that were stable in r²SCAN or might become so, and the hybrid hasn't tested any other charge. The valence-band top is the perfect cell's highest level, moved by r²SCAN's step from its k-point to the true top, and the gap of 6.6 eV is HSE06's by our DFT code.", "As the Fermi level rises through the gap, the defect's charge goes from +2 to +1, then 0. (+2/+1) lies 2.61 eV above the valence-band top and 4.01 eV below the conduction-band bottom. (+1/0) lies 3.61 eV above the valence-band top and 3.02 eV below the conduction-band bottom. No negative state was found to be stable in the gap.", "Counting from the valence-band top, the study from r²SCAN's energies, in the same gap, has (+2/+1) at 2.53 eV; (+1/0) at 3.68 eV.", "At a charge of +2, its nearest Al (at first 1.77 Å away) moves about 0.55 Å outwards, and its 5 nearest Li (at first 1.93 to 2.03 Å away) move about 0.35 Å outwards. At a charge of +1, with one unpaired electron and 58% of the atoms' spin on one Al and three O, its nearest Al (at first 1.77 Å away) moves about 0.1 Å outwards, and its 5 nearest Li (at first 1.93 to 2.03 Å away) move about 0.2 Å outwards. At a charge of 0, its nearest Al (at first 1.77 Å away) moves about 0.1 Å inwards, and its 5 nearest Li (at first 1.93 to 2.03 Å away) move about 0.1 Å outwards.", "No run was made at a negative charge, since the search stops where PBEsol shows no level of the defect's own for more electrons, so such a state isn't ruled out.", "HSE06 often makes so wide a gap too narrow, by a few tenths of an eV or, in the widest, by over 2 eV, so levels may lie further from one edge or both than is given, and one just inside the true gap may be missed."]}, "run_times": {"this_property": ["Our DFT code, r²SCAN single point (80 atoms, 3×3×3 k-mesh): 9 s on 16 vCPUs (AMD EPYC).", "Our DFT code, HSE06 single point (80 atoms, 8 k-points): 1.8 min on 32 vCPUs (AMD EPYC).", "Our DFT code, r²SCAN single point with band energies (80 atoms, 36 k-points, bands at 4 k-points): 13 s on 16 vCPUs (AMD EPYC).", "Our DFT code, r²SCAN DFPT Γ-point phonons, permittivity and Born charges with their ground state (80 atoms, 3×3×3 k-mesh, further k-points of its own for the field's response): 3.8 min on 16 vCPUs (AMD EPYC).", "pydefect, finite-size charge corrections, 10 runs: 2 to 3 s each on 4 vCPUs, summing to 23 s.", "Its runs, timed or not, include those on the perfect crystal, and the semilocal search for the defect's structures."]}}